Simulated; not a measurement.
{"formula": "Ni6Ge2P", "space_group": "P-62m", "property": "electric field gradients and quadrupole couplings", "method": {"name": "r²SCAN", "program": "our DFT code", "known_error": "In our tests on 74 crystals, 83 quadrupole couplings of various elements lay typically 10% from the measured ones, and within 25% four times in five, though small ones can be far off."}, "notes": ["The gradients are for atoms at rest. Vzz is the tensor's principal value of largest size. A coupling is the size of eQVzz/h, for the isotope's tabulated quadrupole moment Q (Stone, IAEA, INDC(NDS)-0833, 2021). A site's number counts its element's sites in the structure's order."], "caution": "Some of these results are doubtful; see the notes after them.", "values": {"sites": {"Ni1": {"Vzz_1e21_V_per_m2": -2.75, "asymmetry": 0.04, "isotope": "61Ni", "quadrupole_coupling_size_MHz": 10.8, "highest_NQR_line_MHz": 5.4}, "Ni2": {"Vzz_1e21_V_per_m2": 0.72, "asymmetry": 0.86, "isotope": "61Ni", "quadrupole_coupling_size_MHz": 2.82, "highest_NQR_line_MHz": 1.57}, "Ge": {"Vzz_1e21_V_per_m2": 7.55, "asymmetry": 0.0, "Vzz_axis": "along c", "isotope": "73Ge", "quadrupole_coupling_size_MHz": 35.8, "highest_NQR_line_MHz": 5.97}, "P": {"Vzz_1e21_V_per_m2": -1.64, "asymmetry": 0.0}}}, "structure": {"cell": {"a": 6.088, "c": 3.214}, "sites": [["Ni", "3f", 0.2506, 0, 0], ["Ni", "3g", 0.6148, 0, 0.5], ["Ge", "2c", "1/3", "2/3", 0], ["P", "1b", 0, 0, 0.5]], "relaxed_in": "r²SCAN", "starting_structure": "a calculated one from the Materials Project"}, "ground_state": {"method": "r²SCAN", "program": "our DFT code", "energy_above_hull_meV_per_atom": 0, "magnetic_order": "none"}, "notes_on_the_results": {"notes": ["By Löwdin's projections, Ge's p orbital along the axis of Vzz holds 1.00 electrons, and the two across it 1.12 each on average. These counts move charge from anions to cations, so they compare only between sites with like neighbours, and to about 0.03 electron. In our tests an imbalance of under 0.2 electron followed the gradient poorly.", "The gradient at Ni1 and Ni2 is less sure than the known error says. In our repeats of gradients over 0.3 × 10²¹ V/m² that passed our other checks, our DFT code's and VASP's sizes differed by over a quarter at 17 of 48 sites of Ni and 12 of 44 of Ir, against 4% of all others.", "At Ni1, Ni2 and P, a coarser mesh of k-points may change the gradient by up to a quarter, or by 0.04 × 10²¹ V/m² where it is small.", "Where the asymmetry is near 1, Vzz's sign and axis say little."]}, "run_times": {"this_property": ["Our DFT code, r²SCAN single point with electric field gradients (9 atoms, 4,900 k-points): 33 s on 16 vCPUs (AMD EPYC).", "Our DFT code, r²SCAN single point with electric field gradients (9 atoms, 2,420 k-points): 52 s on 4 vCPUs (AMD EPYC).", "Our DFT code, r²SCAN single point (9 atoms, 960 k-points): 34 s on 4 vCPUs (AMD EPYC).", "Together these used 15 vCPU-minutes."]}}